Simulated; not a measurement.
{"formula": "Sr2CaMoO6", "space_group": "C2/m", "property": "electric field gradients and quadrupole couplings", "method": {"name": "r²SCAN", "program": "dft", "known_error": "In our tests on 74 crystals, 83 quadrupole couplings of various elements lay typically 10% from the measured ones, and within 25% four times in five, though small ones can be far off."}, "notes": ["The gradients are for atoms at rest. Vzz is the tensor's principal value of largest size. A coupling is the size of eQVzz/h, for the isotope's tabulated quadrupole moment Q (Stone, IAEA, INDC(NDS)-0833, 2021). A site's number counts its element's sites in the structure's order.", "The remaining notes are on the crystal's structure and ground state.", "The gap in r²SCAN is typically 20 to 30% too narrow, by our tests."], "caution": "Some of these results are doubtful; see the notes after them.", "values": {"sites": {"Sr": {"Vzz_1e21_V_per_m2": -5.02, "asymmetry": 0.63, "isotope": "87Sr", "quadrupole_coupling_size_MHz": 37.0, "highest_NQR_line_MHz": 5.96}, "Ca": {"Vzz_1e21_V_per_m2": -1.41, "asymmetry": 0.07, "isotope": "43Ca", "quadrupole_coupling_size_MHz": 1.39, "highest_NQR_line_MHz": 0.298}, "Mo": {"Vzz_1e21_V_per_m2": 1.34, "asymmetry": 0.75, "isotope": "95Mo", "quadrupole_coupling_size_MHz": 0.713, "highest_NQR_line_MHz": 0.197}, "O1": {"Vzz_1e21_V_per_m2": -1.13, "asymmetry": 0.66, "Vzz_axis": "at 77° to its shortest bond (to Mo)", "isotope": "17O", "quadrupole_coupling_size_MHz": 0.701, "highest_NQR_line_MHz": 0.196}, "O2": {"Vzz_1e21_V_per_m2": 0.7, "asymmetry": 0.81, "Vzz_axis": "at 65° to its shortest bond (to Mo)", "isotope": "17O", "quadrupole_coupling_size_MHz": 0.43, "highest_NQR_line_MHz": 0.118}}}, "structure": {"cell": {"a": 9.947, "b": 5.778, "c": 5.852, "beta": 124.75}, "sites": [["Sr", "4i", 0.2472, 0, 0.734], ["Ca", "2a", 0, 0, 0], ["Mo", "2d", 0, 0.5, 0.5], ["O", "4i", 0.2755, 0, 0.1862], ["O", "8j", 0.0505, 0.2669, 0.3255]], "relaxed_in": "r²SCAN", "starting_structure": "a calculated one from the Open Quantum Materials Database"}, "ground_state": {"method": "r²SCAN", "program": "dft", "energy_above_hull_meV_per_atom": 10, "magnetic_order": "none"}, "notes_on_the_results": {"notes": ["By Löwdin's projections, O1's p orbital along the axis of Vzz holds 1.66 electrons, and the two across it 1.64 each on average; O2's p orbital along the axis of Vzz holds 1.64 electrons, and the two across it 1.65 each on average. These counts move charge from anions to cations, so they compare only between sites with like neighbours, and to about 0.03 electron. In our tests an imbalance of under 0.2 electron followed the gradient poorly.", "Where the asymmetry is near 1, Vzz's sign and axis say little.", "The remaining notes are on the crystal's structure and ground state.", "The crystal's relaxation began in space group P-1 with 10 atoms in the primitive cell, and ended within 0.03 Å of the higher symmetry of space group C2/m.", "The crystal lies 10 meV per atom above another structure of this formula, a measured one (COD 1536764) in space group P2_1/c."]}, "run_times": {"this_property": ["r²SCAN single point with electric field gradients (10 atoms, 7×7×7 k-mesh): 7 s on 16 vCPUs (Intel Xeon).", "r²SCAN single point (10 atoms, 7×7×7 k-mesh): 10 s on 16 vCPUs (Intel Xeon).", "Together these used 4.5 vCPU-minutes."]}}